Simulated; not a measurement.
{"formula": "Zr", "space_group": "P6/mmm", "property": "orbital make-up of the electronic states", "method": {"name": "r²SCAN, with Löwdin's projections of the states", "program": "our DFT code", "known_error": "In our tests on 61 crystals, our DFT code and VASP agreed within 0.05 eV on a centre and 1 point on a share nine times in ten, but another choice of orbitals often changes a share by 10 to 60% of itself, and typically moves a centre by 0.1 eV, or by 0.3 for an early metal's d and 0.7 for a metal's p."}, "notes": ["Our DFT code projects the states on free atoms' orbitals, made orthogonal by Löwdin's method, and our own script averages over energy, so counts and shares are approximate.", "A shell's centre is the mean energy of the middle 80% of its filled states, over all its element's atoms, and its marks are the means around their 10% and 90% points. Its count includes its share of the bonds, so a formally empty shell has one too.", "Energies are from the Fermi level, and states are counted down to −17 eV. A shell may have gaps between its marks, so its centre is a mean and needn't be a level. Weight in a distant band can pull a mark far out, and the centre too.", "Densities of states are of both spins, and are converged to about 5%, except beside narrow peaks and in dips. Those at the Fermi level are averaged over about 0.1 eV, so beside a steep edge they take in its tail.", "The rest of the states lies in shells that aren't named, such as most elements' outer s, or in no orbital, as between the atoms. Most metals' empty p shells aren't projected on, so their neighbours' counts and shares take in part of that weight."], "values": {"filled_shells": {"Zr 4d": {"electrons_per_atom": 3.1, "centre_eV": -1.54, "lower_mark_eV": -2.8, "upper_mark_eV": -0.5}}, "states_at_the_fermi_level_per_eV_per_atom": 0.87, "mean_states_per_eV_per_atom_in_ranges_from_the_fermi_level": {"−1.5 to 0 eV": 1.12, "−0.3 to 0 eV": 0.61, "0 to 0.3 eV": 1.22, "0 to 1.5 eV": 1.45}, "shares_at_the_fermi_level_percent": {"Zr 4d": 87, "the rest": 13}, "states_at_the_fermi_level_per_eV_per_atom_of_its_element": {"Zr 4d": 0.76}}, "structure": {"cell": {"a": 5.039, "c": 3.157}, "sites": [["Zr", "1a", 0, 0, 0], ["Zr", "2d", "1/3", "2/3", 0.5]], "relaxed_in": "r²SCAN", "starting_structure": "a calculated one from the Materials Cloud three-dimensional crystals database, as copied in the data set Massive Atomic Diversity"}, "ground_state": {"method": "r²SCAN", "program": "our DFT code", "energy_above_hull_meV_per_atom": 0, "magnetic_order": "none"}, "notes_on_the_results": {"notes": ["Within 1.5 eV of the Fermi level the density of states, per eV and atom and averaged over about 0.1 eV, is highest (2.47) at +1.40 eV. Within 1.5 eV of the Fermi level it is lowest (0.51) at −0.30 eV."]}, "run_times": {"this_property": ["Our DFT code, r²SCAN single point with density of states (3 atoms, 704 k-points, 4,725-point k-mesh for the density of states): 6 s on 4 vCPUs (AMD EPYC)."]}}